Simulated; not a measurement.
{"formula": "Cs2NaFeH6", "space_group": "P-3m1", "property": "band gap", "method": {"name": "HSE06, without phonons or spin–orbit coupling", "program": "dft", "known_error": "In our tests on 44 magnetic insulators of 3d metals, HSE06 missed the measured gap, mostly an edge of absorption, by 0.7 eV on average, and was usually too wide."}, "notes": ["Whether the gap is direct is judged in the zone of the magnetic cell, which is twice as large as the crystal's primitive cell and folds its bands.", "HSE06 can open a false gap in a magnetic chalcogenide, pnictide or intermetallic compound of V, Cr, Fe, Co or Ni that is really a metal, or make a real gap far too wide: in one of our tests three times the measured one.", "Excitations within a partly filled d shell can absorb light far below this gap.", "The remaining notes are on the crystal's structure and ground state.", "r²SCAN can choose the wrong magnetic order, or give one to a crystal that really has none.", "r²SCAN puts the magnetic metals Cr, Fe and Co too low in energy beside many of their compounds, so this crystal's energy above the hull may be too high."], "caution": "The crystal's structure or ground state is in some doubt; see the notes after the results.", "values": {"band_gap_eV": 3.32, "gap_type": "direct", "least_direct_gap_eV": 3.32}, "structure": {"cell": {"a": 6.245, "c": 5.502}, "sites": [["Cs", "2d", "1/3", "2/3", 0.2948], ["Na", "1a", 0, 0, 0], ["Fe", "1b", 0, 0, 0.5], ["H", "6i", 0.1223, 0.8777, 0.6706]], "relaxed_in": "r²SCAN", "starting_structure": "a guess, made by putting other elements into another crystal's structure, and relaxing or resizing it with learned potentials"}, "ground_state": {"method": "r²SCAN", "program": "dft", "energy_above_hull_meV_per_atom": 1, "band_gap_eV": 1.26, "magnetic_order": "antiferromagnetic", "kind_of_order_is_decided_in_this_method": false}, "notes_on_the_results": {"notes": ["The remaining notes are on the crystal's structure and ground state.", "The magnetic order is undecided, since the lowest states are too close to rank with confidence.", "In its magnetic order, a distortion strains the crystal by up to 0.3% and shifts atoms by up to 0.04 Å, which is averaged out in the structure that is given."]}, "run_times": {"this_property": ["HSE06 single point with band energies (20 atoms, 24 k-points, bands at 3 k-points, spin-polarised): 94 s on 16 vCPUs (Intel Xeon)."]}}